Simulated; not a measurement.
{"formula": "PuBO3", "space_group": "P2_1/m", "property": "relaxed structure and formation energy", "method": {"name": "r²SCAN", "program": "dft", "known_error": "On compounds of Pa to Cm in our tests, with or without rVV10, it missed over 50 measured formation enthalpies by 0.07 to 0.08 eV per atom and 147 volumes by 2.2% on average."}, "notes": ["A learned potential took the relaxation's first steps, and DFT finished it. No distortion of lower symmetry was looked for, except any that an order of spins or orbitals brings, so the crystal may be unstable against one.", "The values with spin–orbit coupling rest on a further run, with no atom moved and the spins started along c. All the others leave it out. With Pa to Cm we haven't tested the coupling's effect on the formation energy against measurement, and it can differ much between functionals and between programs.", "The hull is built from a list of measured and predicted phases of these elements, in the same method. Most of those were relaxed by a learned potential and then loosely by DFT, which in a few left the potential's cell as it was.", "In our tests the cohesive energies of Th to Cm missed by up to 1 eV per atom.", "The density takes Pu's mass number as 244.", "A label such as O1 counts that element's sites, in the structure's order.", "A partly filled 5f shell has several states in r²SCAN, and a calculation can end in one that is up to 0.1 eV per atom above the lowest, with another gap and another ranking of the magnetic orders.", "The moments on plutonium are the spins alone, without the orbital moment, which opposes the spin and is usually as large or larger. The real moments on plutonium, and their order, may be quite different, or they may vanish. With five 5f electrons plutonium's real moment is about 1 μB at most, and with six it is zero, so a larger spin here doesn't mean a larger real moment.", "Plutonium has no stable isotope, so this crystal is radioactive.", "With spin–orbit coupling a gap in r²SCAN is usually too narrow, so it needn't be nearer the real one than the gap without.", "r²SCAN can choose the wrong magnetic order, or give one to a crystal that really has none."], "caution": "Some of these results are doubtful; see the notes after them.", "values": {"formation_energy_eV_per_atom": -3.114, "energy_above_hull_meV_per_atom": 32, "cohesive_energy_eV_per_atom": 6.7, "band_gap_eV": 0.5, "gap_is_direct": false, "least_direct_gap_eV": 0.59, "density_g_per_cm3": 8.28, "volume_Å3_per_atom": 12.16, "magnetic_order": "ferromagnetic", "kind_of_order_is_decided_in_this_method": false, "net_moment_μB_per_formula_unit": 5.0, "formation_energy_with_spin_orbit_eV_per_atom": -3.09, "band_gap_with_spin_orbit_eV": 0.39, "dimensions_of_bonding": 3, "is_polar": false, "nearest_neighbours_Å": {"B–O": 1.37, "Pu–O": 2.35}, "neighbours": {"Pu": "9 O at 2.35 to 2.73 Å", "B": "3 O at 1.37 Å", "O1": "1 B at 1.37 Å and 3 Pu (1 at 2.35 and 2 at 2.73 Å)", "O2": "1 B at 1.37 Å and 3 Pu (1 at 2.43, 1 at 2.48 and 1 at 2.67 Å)"}, "shortest_distances_of_other_pairs_Å": {"Pu–B": 2.94}, "lowest_mixture_of_other_formulas": [{"formula": "Pu2B4O9", "space_group": "P-1", "share_of_atoms": 0.682, "formation_energy_eV_per_atom": -2.958, "structure_is_by_analogy": true}, {"formula": "Pu5O9", "space_group": "P-1", "share_of_atoms": 0.297, "formation_energy_eV_per_atom": -3.558, "structure_is_by_analogy": true}, {"formula": "PuB6", "space_group": "Pm-3m", "share_of_atoms": 0.021, "formation_energy_eV_per_atom": -0.509, "structure_is_from": "the Materials Project"}], "energy_above_that_mixture_meV_per_atom": -30}, "structure": {"cell": {"a": 4.085, "b": 5.014, "c": 6.196, "beta": 106.71}, "sites": [["Pu", "2e", 0.1269, 0.25, 0.2745], ["B", "2e", 0.4987, 0.25, 0.7581], ["O", "2e", 0.8318, 0.25, 0.8885], ["O", "4f", 0.344, 0.0134, 0.6756]], "relaxed_in": "r²SCAN", "before_relaxation": {"source": "a calculated one, made by putting other elements into a structure from the Materials Project or the Crystallography Open Database and relaxing it with the learned potential PET-OMat", "space_group": "P2_1/m", "cell": {"a": 4.069, "b": 5.097, "c": 6.276, "beta": 108.12}, "sites": [["Pu", "2e", 0.1225, 0.25, 0.2804], ["B", "2e", 0.5038, 0.25, 0.7581], ["O", "2e", 0.8415, 0.25, 0.8932], ["O", "4f", 0.3438, 0.0151, 0.6736]]}}, "notes_on_the_results": {"notes": ["Through its 9 O, Pu shares edges with 8 Pu and 3 B, and corners with 2 Pu and 3 B. Through its 3 O, B shares edges with 3 Pu, and corners with 3 Pu.", "The formation energy is relative to distorted δ-Pu (not its usual form, antiferromagnetic in r²SCAN, unlike the real metal), α-rhombohedral B and O₂ molecules.", "The crystal lies 32 meV per atom above another structure of this formula, one from OQMD in space group Cmcm. That structure has a formation energy of −3.146 eV per atom and 11.9 Å³ per atom, and is listed with 30 atoms in its primitive cell. On its own mesh of k-points, that structure's gap is 0.7 eV in r²SCAN (a full calculation may find another magnetic order, and a gap that differs by about 1 eV).", "The relaxed crystal is itself among the listed phases, one built by analogy with a form of CeBO₃.", "The magnetic order is undecided, since the lowest states are too close to rank with confidence.", "The gap depends on the order: in r²SCAN and on the same k-points, another state, with opposed spins and no net moment, has a gap that is 0.11 eV wider.", "The band gap is indirect, from a point near k = (0, 0.45, 0.5) to the zone-boundary point k = (0.5, 0, 0). Both edges of the gap belong to the majority spin. The least direct gap within one spin lies at the zone-boundary point k = (0.5, 0, 0). r²SCAN puts the filled 5f levels of plutonium too high and the empty ones too low, so the real gap may be much wider than r²SCAN's, as it was by 1.5 to 2 eV in our tests of three dioxides. Here k is in the reciprocal axes of the conventional cell.", "Spin–orbit coupling changes the gap by at most a third, and on average narrows the direct gaps by under a third of the least one, so the bands are taken not to be inverted by it."]}, "run_times": {"relaxation_and_ground_state": ["r²SCAN single point, 7 runs (10 atoms, spin-polarised): from 41 s (72 k-points) to 81 s (192 k-points, light settings) on 4 vCPUs (Intel Xeon), summing to 6.7 min.", "r²SCAN single point, 16 runs (spin-polarised): from 10 s (20 atoms, 72 k-points, light settings) to 3.3 min (40 atoms, 90 k-points) on 16 vCPUs (AMD EPYC), summing to 10 min.", "r²SCAN relaxation (10 atoms, 144 k-points, spin-polarised, 12 steps): 99 s on 16 vCPUs (AMD EPYC).", "r²SCAN single point with band energies, 3 runs (10 atoms, 360 k-points, spin-polarised): from 44 s (bands at 38 k-points) to 53 s (bands at 8 k-points) on 16 vCPUs, summing to 2.4 min.", "r²SCAN single point with band energies (10 atoms, 96 k-points, bands at 19 k-points, spin-polarised): 46 s on 4 vCPUs (AMD EPYC).", "r²SCAN+SOC single point with band energies, 2 runs (10 atoms, 96 k-points): 64 s (bands at 19 k-points) and 2.5 min (with a search for the band edges over many further k-points) on 16 vCPUs (AMD EPYC).", "Together these used 5.3 vCPU-hours."]}}